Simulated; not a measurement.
{"formula": "Ba2YNpO6", "space_group": "C2/m", "property": "band gap", "method": {"name": "HSE06, without phonons or spin–orbit coupling", "program": "dft", "known_error": "We have no test on such magnets, and in our tests on four magnetic dioxides of actinides HSE06 missed the measured gap by 0.3 eV on average."}, "notes": ["Whether the gap is direct is judged in the zone of the magnetic cell, which is twice as large as the crystal's primitive cell and folds its bands.", "Spin–orbit coupling, which is left out, splits a partly filled f shell, and may change this gap markedly.", "The remaining notes are on the crystal's structure and ground state.", "A partly filled 5f shell has several states in r²SCAN, and a calculation can end in one that is up to 0.1 eV per atom above the lowest, with another gap and another ranking of the magnetic orders. An order of the 5f electrons can distort a crystal far more here than it really does: in our tests it strained a cubic one by 3.5%.", "The ground state's moments on neptunium are the spins alone, without the orbital moments that spin–orbit coupling brings. The real moments on neptunium, and their order, may be quite different, or they may vanish.", "r²SCAN puts the filled 5f levels of neptunium too high and the empty ones too low, so the real gap may be much wider than r²SCAN's, as it was by 1.5 to 2 eV in our tests of three dioxides.", "r²SCAN can choose the wrong magnetic order, or give one to a crystal that really has none."], "caution": "The crystal's structure or ground state is in some doubt; see the notes after the results.", "structure": {"cell": {"a": 10.601, "b": 6.12, "c": 6.189, "beta": 125.44}, "sites": [["Ba", "4i", 0.2511, 0, 0.758], ["Y", "2a", 0, 0, 0], ["Np", "2d", 0, 0.5, 0.5], ["O", "4i", 0.2573, 0, 0.3263], ["O", "8j", 0.0394, 0.2565, 0.7837]], "relaxed_in": "r²SCAN", "starting_structure": "a calculated one from the Alexandria database"}, "values": {"band_gap_eV": 3.09, "gap_type": "direct", "least_direct_gap_eV": 3.09, "band_gap_with_spin_orbit_eV": null}, "ground_state": {"method": "r²SCAN", "program": "dft", "energy_above_hull_meV_per_atom": 0, "band_gap_eV": 1.09, "band_gap_with_spin_orbit_eV": 0.92, "magnetic_order": "antiferromagnetic", "kind_of_order_is_decided_in_this_method": false}, "notes_on_the_results": {"notes": ["HSE06 with spin–orbit coupling isn't set up here for magnets. The change that the coupling makes in r²SCAN would leave a gap of 2.92 eV, but what it does to this partly filled shell there needn't hold in HSE06.", "The remaining notes are on the crystal's structure and ground state.", "The crystal's relaxation began in space group I4/m with 10 atoms in the primitive cell, and didn't keep that symmetry.", "The magnetic order is undecided, since the lowest states are too close to rank with confidence.", "The gap depends on the order: in r²SCAN and on the same k-points, another state, with a net moment of 2.0 μB per formula unit, has a gap that is 0.11 eV narrower."]}, "run_times": {"this_property": ["HSE06 single point with band energies, 2 runs (20 atoms, 24 k-points, bands at 2 k-points, spin-polarised): 15 to 16 min each on 16 vCPUs.", "PBEsol+U single point, 2 runs (20 atoms, 12 k-points, spin-polarised): 26 s to 2.0 min each on 4 vCPUs (Intel Xeon).", "PBEsol+U single point (20 atoms, 12 k-points, spin-polarised): 59 s on 16 vCPUs (Intel Xeon).", "PBEsol+U search for the lowest filling of the orbitals (20 atoms, 12 k-points, spin-polarised, light settings): 2.7 min on 4 vCPUs (Intel Xeon).", "Together these used 8.8 vCPU-hours."]}}